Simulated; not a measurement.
{"step": "SiHSiH* → 2 SiH*", "face": "Mo(321)", "about": "Part of a network of reactions for the thermal atomic layer deposition of Mo on itself. The slab was cut from the crystal at rev-vdW-DF2's lattice (a = 3.149 Å), and is 8.2 Å thick, with its lowest 45% of atoms held. It has narrow (110) terraces, between close-packed steps. In rev-vdW-DF2's tests of this slab with Cl, CO and an adatom, a finer k-mesh than the energies' moved an energy of adsorption by up to 0.02 eV (0.9%), a wider cell (where the site was the same) by 0.010 eV (0.5%), and more held layers by 0.007 eV (0.4%), where the percentages are of those energies' mean size.", "method": "Plane-wave PAW DFT in our DFT code. rev-vdW-DF2 made the structures and vibrations, from starts that learned potentials proposed, and r²SCAN+rVV10, optB88-vdW and RPBE are single points on those structures. optB88-vdW is close kin to rev-vdW-DF2, so their agreement shows little, and RPBE has no dispersion, so it binds large fragments too weakly. A star marks what is adsorbed. Each fragment is alone in its cell on a clean face, where a film that grows is crowded and rough. Energies are electronic, with no zero-point energy unless they say so. The slab is Mo66, with its lowest 30 atoms held, in a cell of 1.11 nm² by 22.5 Å, with a dipole correction. Its k-mesh is 2×2 shifted for structures and 3×3 for energies, which are extrapolated from a Gaussian smearing of 0.2 eV. Each energy had a search for lower electronic states. rev-vdW-DF2's also tested for a magnet, and the other methods have spin only where it found one. Wavenumbers are with the slab held still, so by the reduced mass the stretch of a bond to one of its atoms is too low, by up to about half where that atom is much the lighter. Reactants and products are each at their lowest found, and apart, from runs that aren't among those timed here. Atoms count as bonded within 1.22 times the sum of their covalent radii plus 0.1 Å, and hollows of different stacking aren't told apart.", "search": "The learned potential PET-MAD began 18 scans and 40 guesses with the bonds half made, and refined the lowest, which it also tried at 24 other places. Another learned potential climbed from 32 copies of the lowest tops. DFT tried 1 of the lowest paths, and a lower one may exist. Moves between sites and conformers are taken to be faster than the step. One calculator jumped between all these structures, which is the likely cause of any warning on its trajectory's energy.", "known_errors": ["Against 15 barriers of small molecules on Ru, Rh, Ir and NiAl, derived from measurements (three are those of functionals that match molecular beams, one of them RPBE), the mean absolute error was 0.41 eV (46% of the mean size) in rev-vdW-DF2, 0.50 (55%) in r²SCAN+rVV10, 0.35 (39%) in optB88-vdW and 0.16 (18%) in RPBE. On average rev-vdW-DF2 put the 7 from the gas 0.56 eV (77%) too low, the 5 splittings on the surface 0.29 eV (31%) too low and the 3 recombinations 0.28 eV (22%) too high. In rev-vdW-DF2, 29 differences between them of over 0.2 eV (0.87 on average) were 58% off, and 86% had the right sign. So rev-vdW-DF2 missed our pass mark (0.2 eV and 25%, with differences under 50% off and 85% right in sign). RPBE met it. Trends between faces are barely tested. No measured case had a halogen, a precursor or a large ligand, or was on Mo or a silicide.", "A random 162 steps were searched again on PET-MAD alone, about three times as hard and from another seed. In rev-vdW-DF2 its top was over 0.1 eV lower (about 14% of a typical barrier) in 24, and that much higher in 11. Only 10 of the lower ones were converged saddles that lead to the products, and those were at most 0.5 eV lower.", "As a test of the program alone, VASP made r²SCAN+rVV10 single points on the same structures for 1099 steps of smaller fragments without spin. Its barriers differed from our DFT code's by a mean 0.004 eV (0.6% of their mean size), and by at most 0.03."], "outcome": "The top is a saddle that was converged on DFT's forces, with a negative curvature along its mode. DFT relaxations from its two sides gave the structures before and after it. Those could stop at 0.05 eV/Å, so either may be a shelf and no true minimum. The Si–Si distance is already 2.95 Å in the minimum before this saddle, which is past what counts as a bond. DFT also followed that first stretch, and its top lies 0.35 eV lower in rev-vdW-DF2.", "top_above_the_reactants_eV": {"rev-vdW-DF2": 0.44, "r²SCAN+rVV10": 0.53, "optB88-vdW": 0.37, "RPBE": 0.47, "range": "0.16 eV, 35% of their mean size (0.16 eV without RPBE)"}, "reaction_energy_eV": {"rev-vdW-DF2": -0.26, "r²SCAN+rVV10": -0.28, "optB88-vdW": -0.25, "RPBE": -0.16, "range": "0.12 eV, 51% of their mean size (0.03 eV without RPBE)", "signs": "agree"}, "rates": {"about": "By transition-state theory, at kT/h over the highest in free energy of the top and the two sides, with no tunnelling, diffusion or count of equivalent paths. Where two fragments meet, a constant is per site, and is to be multiplied by both coverages. The adsorbate's atoms vibrate harmonically on a rigid slab, with imaginary modes and those under 50 cm⁻¹ raised to that, which understates the entropy of what is loosely bound.", "°C": [200, 300, 400], "forward": {"rev-vdW-DF2_zero_point_change_to_the_top_eV": 0.0, "rev-vdW-DF2_prefactor_over_the_top_at_300_°C_per_s": "7.8e+12", "log10_rate_constant_per_s": {"rev-vdW-DF2": [8.2, 9.1, 9.7], "r²SCAN+rVV10": [7.2, 8.2, 9.0], "optB88-vdW": [8.9, 9.6, 10.1], "RPBE": [7.8, 8.7, 9.4], "range": [1.7, 1.4, 1.1], "range_without_RPBE": [1.7, 1.4, 1.1]}}, "backward": {"rev-vdW-DF2_zero_point_change_to_the_top_eV": 0.01, "rev-vdW-DF2_prefactor_over_the_top_at_300_°C_per_s": "1.2e+13", "log10_rate_constant_per_s": {"rev-vdW-DF2": [5.5, 6.9, 7.8], "r²SCAN+rVV10": [4.3, 5.9, 7.0], "optB88-vdW": [6.3, 7.5, 8.4], "RPBE": [6.2, 7.4, 8.3], "range": [2.0, 1.6, 1.4], "range_without_RPBE": [2.0, 1.6, 1.4]}}}, "in_rev-vdW-DF2": {"apart": {"SiHSiH*": "Si to 6 Mo (×2); H to 1 Mo", "SiH*": "Si to 5 Mo; H to 1 Mo"}, "along_the_path": {"before": {"eV_against_the_top_on_the_structures_mesh": -0.36, "parting_Si1–Si3_Å": 2.95, "bonded": "Si to 6 Mo; Si to 5 Mo"}, "top": {"eV_against_the_top_on_the_structures_mesh": 0.0, "parting_Si1–Si3_Å": 4.04, "bonded": "Si to 6 Mo; Si to 3 Mo"}, "after": {"eV_against_the_top_on_the_structures_mesh": -0.67, "parting_Si1–Si3_Å": 5.45, "bonded": "Si to 6 Mo (×2)"}}, "at_the_top": {"bonds_to_the_slab_Å": {"Si1–Mo(s)": [2.51, 2.58, 2.68, 2.76, 3.06, 3.13], "Si3–Mo(s)": [2.48, 2.49, 2.73]}, "own_bonds_Å": {"Si1–H2": 1.51, "Si3–H4": 1.51}, "bader_charge_e": -0.68, "bader_charges_e": {"Si1": 0.21, "H2": -0.61, "Si3": 0.33, "H4": -0.61}, "work_function_eV": {"clean": 4.45, "with_it": 4.52}, "d_band_centre_of_the_bonded_atoms_when_clean_eV": -0.2, "largest_move_of_a_slab_atom_Å": 0.11, "wavenumbers_cm-1": "97i 148 188 192 259 301 312 375 385 417 2043 2059", "structure_Å": "Si1 0.00 0.00 0.71; H2 0.04 0.12 2.21; Si3 3.04 -2.66 0.86; H4 3.00 -2.82 2.36; Mo(s) 0.99 -1.52 -1.37; Mo(s) -1.06 0.36 -1.53; Mo(s) -0.08 2.73 -0.68; Mo(s) 1.96 0.91 -0.69; Mo(s) -3.02 -0.41 0.01; Mo(s) -1.05 -2.36 0.02; Mo(s) 2.96 -3.42 -1.50; Mo(s) 3.97 -0.93 -0.66; Mo(s) 0.93 -4.19 0.04"}}, "run_times": ["a search for a fragment's poses with the learned potential PET-MAD (70 atoms): 205 s on 16 vCPUs (Intel Xeon).", "a search for a step's saddles with the learned potential PET-MAD (70 atoms): 1,121 s on 16 vCPUs (AMD EPYC).", "rev-vdW-DF2 search for a saddle and its ends in our DFT code, with the learned potential PET-MAD choosing the steps, 2 runs (70 atoms): 402 to 1,048 s each on 16 vCPUs (AMD EPYC, Intel Xeon).", "rev-vdW-DF2 relaxation of a slab in our DFT code (66 atoms): 29 s on 16 vCPUs (AMD EPYC).", "rev-vdW-DF2 single point on a slab in our DFT code, with a search for lower electronic states, 3 runs (66 to 70 atoms): 15 to 485 s each on 16 vCPUs (AMD EPYC, Intel Xeon).", "r²SCAN+rVV10 single point on a slab in our DFT code, with a search for lower electronic states, 2 runs (66 to 70 atoms): 109 to 271 s each on 16 vCPUs (AMD EPYC, Intel Xeon).", "optB88-vdW single point on a slab in our DFT code, with a search for lower electronic states, 2 runs (66 to 70 atoms): 31 to 167 s each on 16 vCPUs (AMD EPYC, Intel Xeon).", "RPBE single point on a slab in our DFT code, with a search for lower electronic states, 2 runs (66 to 70 atoms): 29 to 84 s each on 16 vCPUs (AMD EPYC, Intel Xeon).", "searches for saddles and their ends with a learned potential, and not DFT (70 atoms): 20 s on one shared H100.", "rev-vdW-DF2 force constants of an adsorbate by finite differences in our DFT code (70 atoms): 350 s on 16 vCPUs (AMD EPYC)."]}